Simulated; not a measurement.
{"formula": "HfS2", "space_group": "P-3m1", "property": "a dopant's or impurity's charge states, levels and formation energy", "of": {"defect": "As on Hf's site"}, "series": ["Guests on Hf's site in HfS2 (P-3m1)", "As on Hf's site in different crystals"], "results": {"r²SCAN+rVV10": {"method": {"name": "r²SCAN+rVV10 supercell at one k-point, searched from several starting structures in PBEsol, corrected for its size, and set against HSE06's band edges, with the energies of the states that are stable or nearly so from a larger supercell of 108 atoms at four k-points", "program": "VASP 6.6.1 for the supercells and the alignment of the band edges, and our DFT code for the host's permittivities, gap in HSE06 and competing phases, with our own scripts for the search, the relaxations and the size correction", "known_error": "As it's run here, 16 levels of single donors were 0.12 eV from measured ones on average, or 39% of their mean depth. It gave no value for 4 more, which may be the harder ones. The tests of the method as it's run here weren't blind: the calculation, and our rules for which values count, were refined after results on those cases had been seen, though nothing was fitted to them. With earlier builds and no larger supercell, a blind test missed our pass mark on 20 donors, whose depths were 0.15 eV from measured ones on average (75% of the mean depth). Formation energies were checked only for 8 interstitial 3d metals in Si, and were 0.43 eV (16%) from measured ones on average, and mostly too low.", "formation_energies": "They are VASP's, all lowered by 0.07 eV, which is our DFT code's difference from it on single points at a charge of −1, each with its own elements. That is because VASP's PAW files here are lighter."}, "values": {"host_band_gap_in_HSE06_eV": 1.85, "stable_charges": [0, -1], "further_charges_may_be_stable": true, "transition_levels": [{"charges": "0/-1", "above_valence_band_eV": null, "below_conduction_band_eV": null}], "formation_energy_with_fermi_level_at_valence_band_top_eV": {"0": null, "-1": 1.42}, "formation_energy_with_fermi_level_in_mid_gap_eV": 0.49, "growth_for_these_energies": {"favours_the_defect": "most", "chemical_potentials_from_elements_at_0_K_eV": {"As": -0.2, "Hf": -5.1}, "in_equilibrium_with": ["solid As₂S₃ from the Materials Project", "solid HfS₃ from the Materials Project"]}}, "bader_charges": {"method": "Bader's partition of r²SCAN+rVV10's density in our DFT code, on VASP's structures and spins, in units of e. They are usually much smaller than formal charges.", "by_the_cell's_charge": {"−1": {"guest": 0.99, "atom_that_it_replaces": 2.25, "nearest_neighbours": [{"element": "S", "count": 6, "mean_charge": -0.98, "in_the_perfect_crystal": -1.12}]}}}, "second_code": {"method": "Our DFT code repeated the stable states in r²SCAN+rVV10 as single points on VASP's structures and spins, with its own PAW files and its own energies of the elements. It then searched each for a lower electronic state, with the spin free and the atoms held. The structures, the band edges, any change in a larger supercell and any hydrogen-like estimate are taken from the first calculation, so those aren't checked.", "formation_energy_from_the_elements_in_mid_gap": {"VASP_eV": 5.48, "dft_eV": 5.4, "difference_as_percent": -1.4}, "search_by_charge": {"−1": "It found no state more than 0.05 eV lower."}}}, "HSE06": {"method": {"name": "HSE06 supercell at one k-point, with the atoms relaxed from where r²SCAN+rVV10 left them after a search in PBEsol, and corrected for its size, with r²SCAN+rVV10's changes of energy in a larger supercell of 108 atoms at four k-points", "program": "Our DFT code, after the semilocal runs in VASP 6.6.1, with our own scripts for the search, the relaxations and the size correction", "known_error": "As it's run here, 19 levels of single donors were 0.10 eV from measured ones on average, or 32% of their mean depth. It gave no value for 1 more, which may be the harder ones. The tests of the method as it's run here weren't blind: the calculation, and our rules for which values count, were refined after results on those cases had been seen, though nothing was fitted to them. With an earlier build of VASP, no larger supercell and the atoms held, a blind test missed our pass mark on 20 donors, whose depths were 0.13 eV from measured ones on average (59% of the mean depth)."}, "values": {"host_band_gap_eV": 1.86, "stable_charges": [0, -1], "further_charges_may_be_stable": true, "transition_levels": [{"charges": "0/-1", "above_valence_band_eV": 0.36, "below_conduction_band_eV": 1.5}], "capture_of_a_carrier": {"charge_before": 0, "captures": "electron", "zero_phonon_line_eV": 1.5, "relaxation_energy_eV": 0.36, "mean_phonon_energy_meV": 34, "huang_rhys_factor": 10.8, "classical_barrier_to_nonradiative_capture_eV": 0.89, "emission_peak_if_radiative_eV": 1.14, "emission_width_at_300_K_eV": 0.34}}}, "DD-RSH-CAM": {"method": {"name": "DD-RSH-CAM supercell at one k-point, with the atoms relaxed from where r²SCAN+rVV10 left them after a search in PBEsol, and corrected for its size, with r²SCAN+rVV10's changes of energy in a larger supercell of 108 atoms at four k-points", "program": "Our DFT code, after the semilocal runs in VASP 6.6.1, with our own scripts for the search, the relaxations and the size correction", "known_error": "As it's run here, 20 levels of single donors were 0.15 eV from measured ones on average, or 50% of their mean depth, and mostly too deep. The tests of the method as it's run here weren't blind: the calculation, and our rules for which values count, were refined after results on those cases had been seen, though nothing was fitted to them. With an earlier build of VASP, no larger supercell and the atoms held, a blind test missed our pass mark on 17 donors, whose depths were 0.19 eV from measured ones on average (79% of the mean depth)."}, "values": {"host_band_gap_eV": 2.07, "stable_charges": [0, -1], "further_charges_may_be_stable": true, "transition_levels": [{"charges": "0/-1", "above_valence_band_eV": 0.52, "below_conduction_band_eV": 1.54}], "capture_of_a_carrier": {"charge_before": 0, "captures": "electron", "zero_phonon_line_eV": 1.54, "relaxation_energy_eV": 0.38, "mean_phonon_energy_meV": 33, "huang_rhys_factor": 11.6, "classical_barrier_to_nonradiative_capture_eV": 0.9, "emission_peak_if_radiative_eV": 1.16, "emission_width_at_300_K_eV": 0.35}}}}, "agreement": "The functionals r²SCAN+rVV10, HSE06 and DD-RSH-CAM agree that this defect can turn negative (an acceptor level), and that it is stable at a charge of 0 and −1. A level counts here however deep it is, and needn't dope the crystal. Further charges may be stable in each. The one level that can be compared is (0/−1): HSE06 and DD-RSH-CAM put it 19% and 25% of the way up their gaps, and differ by 6% of the gap. Levels that aren't settled in r²SCAN+rVV10 are left out of this comparison, and may differ more. These results aren't independent: the hybrids start from r²SCAN+rVV10's structures and spins, or from each other's, and try no other charge, and r²SCAN+rVV10 takes HSE06's band edges.", "formation_energy_from_the_elements_in_mid_gap": {"about": "The guest comes from its element at 0 K, and any atom that it replaces returns to its own, so no compound limits their chemical potentials. The Fermi level is in the middle of HSE06's gap, and each method has its own lowest charge there. The elements have r²SCAN's structures and magnetic orders in each method, but for weak moments and moves worth under 0.05 eV, and any change that r²SCAN found in a larger supercell is added in each. Unless it's noted otherwise, the r²SCAN and rev-vdW-DF2 values are VASP's, shifted by our DFT code's difference from it on single points in r²SCAN. The HSE06 value comes from the same code and supercells as its levels, with no dispersion forces. The rev-vdW-DF2 value comes from single points in VASP on r²SCAN's structures and spins, at each charge within 0.5 eV of the lowest in r²SCAN. HSE06's and rev-vdW-DF2's formation energies haven't been checked against measurements. HSE06's value rests on elemental Hf, and a hybrid is poorly suited to a metal with partly filled d bands.", "r²SCAN+rVV10": {"program": "VASP, shifted towards our DFT code", "charge": -1, "energy_eV": 5.4}, "HSE06": {"program": "our DFT code", "charge": -1, "energy_eV": 5.47, "by_charge_with_fermi_level_at_valence_band_top_eV": {"0": 6.03, "−1": 6.4}}, "rev-vdW-DF2": {"program": "VASP, shifted towards our DFT code", "charge": -1, "energy_eV": 4.62}, "agreement": {"on_the_sign": "they agree", "spread_eV": 0.85, "spread_as_percent_of_the_mean_size": 16}}, "explaining_quantities": {"about": "These are for the first supercell, and the charges that came out stable, except those whose energy is only an estimate. Each functional relaxes from the last one's structure, and stops once it's predicted to gain under 8 meV more (16 in r²SCAN, after its first step), so distances may be a few hundredths of an Å off its own minimum, or still the last one's. One k-point can split bonds that should be equal, by as much as 6% for a soft centre in a narrow gap, and so a splitting of that size doesn't show a real distortion. A guest's move off its site may be false too. Orbitals are Kohn–Sham ones at the supercell's one k-point, which misses the band edges, and count from that functional's own valence-band top with no correction for the cell's charge, so they aren't transition levels. The nearest atoms needn't all be bonded.", "host_band_edges_on_r²SCAN+rVV10's_structure_with_the_mean_potentials_aligned": {"r²SCAN+rVV10": {"valence_band_top_eV": 0.0, "conduction_band_bottom_eV": 1.35}, "HSE06": {"valence_band_top_eV": -0.3, "conduction_band_bottom_eV": 1.55}}, "host_static_permittivity_in_r²SCAN_principal_values": [5.4, 35.5, 35.5], "r²SCAN+rVV10": {"moments_and_shares": "within VASP's atomic spheres", "nearest_atoms_of_the_replaced_atom_Å": {"S": [2.54, 2.54, 2.54, 2.54, 2.54, 2.54]}, "by_charge": {"-1": {"nearest_atoms_Å": {"S": [2.51, 2.52, 2.53, 2.53, 2.53, 2.55]}, "guest_off_its_site_Å": 0.01, "largest_move_of_a_host_atom_Å": 0.05, "the_cell's_moment_μB": 0, "highest_filled_orbital": {"eV": 0.07, "percent_on_the_guest": 16}, "lowest_empty_orbital": {"eV": 1.48, "percent_on_the_guest": 0}}}}, "HSE06": {"moments_and_shares": "Hirshfeld's and Voronoi's, in our DFT code", "nearest_atoms_of_the_replaced_atom_Å": {"S": [2.54, 2.54, 2.54, 2.54, 2.54, 2.54]}, "by_charge": {"0": {"nearest_atoms_Å": {"S": [2.44, 2.45, 2.45, 2.45, 2.45, 2.46]}, "guest_off_its_site_Å": 0.01, "largest_move_of_a_host_atom_Å": 0.1, "the_cell's_moment_μB": 1, "moment_on_the_guest_μB": 0.12, "highest_filled_orbital": {"eV": -0.08, "percent_on_the_guest": 12}, "lowest_empty_orbital": {"eV": 0.52, "percent_on_the_guest": 13}}, "-1": {"nearest_atoms_Å": {"S": [2.5, 2.51, 2.51, 2.52, 2.52, 2.53]}, "guest_off_its_site_Å": 0.01, "largest_move_of_a_host_atom_Å": 0.06, "the_cell's_moment_μB": 0, "highest_filled_orbital": {"eV": 0.15, "percent_on_the_guest": 12}, "lowest_empty_orbital": {"eV": 2.0, "percent_on_the_guest": 0}}}}, "DD-RSH-CAM": {"moments_and_shares": "Hirshfeld's and Voronoi's, in our DFT code", "nearest_atoms_of_the_replaced_atom_Å": {"S": [2.54, 2.54, 2.54, 2.54, 2.54, 2.54]}, "by_charge": {"0": {"nearest_atoms_Å": {"S": [2.44, 2.45, 2.45, 2.45, 2.45, 2.46]}, "guest_off_its_site_Å": 0.01, "largest_move_of_a_host_atom_Å": 0.1, "the_cell's_moment_μB": 1, "moment_on_the_guest_μB": 0.12, "highest_filled_orbital": {"eV": -0.02, "percent_on_the_guest": 12}, "lowest_empty_orbital": {"eV": 0.81, "percent_on_the_guest": 13}}, "-1": {"nearest_atoms_Å": {"S": [2.5, 2.5, 2.51, 2.51, 2.52, 2.53]}, "guest_off_its_site_Å": 0.01, "largest_move_of_a_host_atom_Å": 0.06, "the_cell's_moment_μB": 0, "highest_filled_orbital": {"eV": 0.2, "percent_on_the_guest": 12}, "lowest_empty_orbital": {"eV": 2.21, "percent_on_the_guest": 0}}}}}, "structure": {"host": {"relaxed_in": "r²SCAN+rVV10", "relaxed_by": "our DFT code", "cell": {"a": 3.63, "c": 5.88}, "sites": [["Hf", "1a", 0, 0, 0], ["S", "2d", "1/3", "2/3", 0.2446]], "starting_structure": "a calculated one from the Materials Project"}, "defect_in_r²SCAN+rVV10": {"supercell_vectors_Å": [[10.891, 0.0, 0.0], [5.446, 9.432, 0.0], [0.0, 0.0, 11.76]], "the_16_nearest_atoms_from_the_guest_by_charge_Å": {"-1": [["S", -1.81, -1.04, 1.39], ["S", 1.82, 1.04, -1.4], ["S", 0.01, 2.09, 1.41], ["S", 1.83, -1.04, 1.41], ["S", -1.83, 1.03, -1.42], ["S", -0.01, -2.11, -1.43], ["Hf", -1.8, 3.1, -0.01], ["Hf", 1.79, -3.11, -0.01], ["Hf", 1.82, 3.12, 0.0], ["Hf", -1.81, -3.13, -0.01], ["Hf", -3.63, -0.01, -0.01], ["Hf", 3.63, 0.0, 0.0], ["S", 0.0, 4.19, -1.44], ["S", -3.64, 2.09, 1.43], ["S", -0.01, -4.2, 1.42], ["S", 3.64, -2.1, -1.44]]}}}, "notes": {"on all the methods": ["Charges from +1 to −1 were calculated, in a supercell of 54 atoms whose images lie 10.9 Å apart. There, at one mean-value k-point, away from Γ, VASP relaxed 14 defect structures with PBEsol, and then, with r²SCAN+rVV10, the best at each charge that the defect held. A relaxation stops, often at its first step in the second functional, once it is predicted to gain under 4 meV more in the first or 8 meV in the second (16 after its first step), and that gain is counted. One that runs out of steps may have up to 50 meV left. The size correction (after Kumagai and Oba) uses a static permittivity of 5 to 36 by axis. Of the structures in PBEsol, 4 began from random distortions, at a charge of −1. Where PBEsol left other forms near the best there, the lowest few were relaxed in r²SCAN+rVV10 too. That stage found no clearly lower state that is counted.", "Only the nearest neighbours are listed, so longer bonds may be left out.", "Every value leaves out spin–orbit coupling, which in r²SCAN+rVV10 hardly changes the host's gap.", "The host was relaxed with its symmetry kept. On a coarser k-mesh that both codes took, VASP's gap with the supercell's PAW files differs from our DFT code's in HSE06 by −0.019 eV (−1.0%), and in DD-RSH-CAM by −0.070 eV (−3.4%). The conduction-band bottom is set by our DFT code's gap, so depths below it from VASP's cells would change by as much against VASP's own.", "DD-RSH-CAM's share of exact exchange comes from the electronic permittivity in r²SCAN, and wasn't made self-consistent. Fitted to the screening in the random-phase approximation on r²SCAN's bands, its inverse range is 1.31 Å⁻¹.", "The search can still miss a lower structure. In 91 settled defects of a random sample, twelve further random starting structures at each charge that they held lowered the least energy at some Fermi level by over 0.1 eV in 11, in r²SCAN's first supercell. The median of those falls was 0.4 eV (17% of the gap), and the largest 1.9 eV. Counting unstable charges too, 27 of 424 states fell by over 0.1 eV. This record's values include no such further random structures.", "To scale any error here, 0.1 eV is 5.4% of this crystal's gap in HSE06. The tests and other runs of ours that the methods' notes cite mostly used earlier builds of the programs."], "on r²SCAN+rVV10": ["Aligned by the mean electrostatic potential, HSE06's valence-band top lies 0.30 eV below r²SCAN+rVV10's, and its conduction-band bottom 0.20 eV above r²SCAN+rVV10's, whose gap is 1.35 eV with the supercell's settings. Unless it is said below, a deep level stays put while those edges move, so its depth changes by that edge's shift.", "With r²SCAN+rVV10, VASP also relaxed the states that are stable or nearly so in a larger supercell, of 108 atoms whose images lie 13.9 Å apart, and corrected them likewise. That changed their energies by 0.00 eV at −1. In that cell they and the perfect crystal were last relaxed with four k-points in place of one, which by itself changed their energies by up to 0.01 eV. The results include those changes, while the structures are the first cell's. Any other charge takes the change of the nearest one that was repeated. Counting from the valence-band top, the first cell alone gave (0/−1) not settled.", "The level (0/−1) isn't settled: at a charge of 0, the search for a trapped hole found, as its lowest, one that has at most a quarter of its orbital on any one atom, and whose depth this method can't give. Such a carrier can still be a small polaron that one atom shares with its neighbours. By r²SCAN or r²SCAN+rVV10, with the self-interaction taken out, most that we examined had over two thirds of their orbital on seven atoms. It isn't known whether the defect can turn positive.", "At a charge of −1, it has 6 S at 2.51 to 2.55 Å, where Hf had 6 S at 2.54 Å.", "These further numbers aren't settled. At a charge of 0 the search for a trapped hole found one that is bound by 0.41 eV, but only 18% of it lies on its leading atom. The distortion that traps the hole costs 0.33 eV, so that its light would peak at 1.12 eV.", "By a count of its electrons it could be a donor, but no run at a positive charge gave a state that is counted. r²SCAN's valence band lies above HSE06's, and may cover a donor level. So any level near that band may be wrong, and a positive charge may be stable.", "These numbers aren't settled, and are only for information. With the Fermi level at the valence-band top, the formation energy came out at 1.39 eV or less at a charge of 0. A bound isn't a run's energy, but that of the next charge with a weakly bound carrier added.", "With the Fermi level less than 0.43 eV below the conduction-band bottom its energy is below zero, so it would form until it had pushed the Fermi level back.", "The chemical potentials rest on energies at 0 K in r²SCAN+rVV10, by our DFT code, of the elements, the host and any competing phases, each relaxed within its symmetry and searched for lower magnetic states in small cells. Those phases were picked from lists of known and predicted crystals by earlier calculations and learned potentials' estimates, so one may have been missed. Unmeasured cells that seem to be only the host with a little of the guest weren't counted."], "on HSE06": ["Our DFT code then relaxed the perfect cell and two of the defect's structures in HSE06, on the same lattice but without dispersion forces. The perfect cell's atoms moved by up to 0.01 Å, which gained 0.01 eV, and the defect's structures were given the same moves beforehand. The valence-band top and the gap of 1.86 eV are HSE06's by our DFT code for the crystal's own cell, whose atoms were relaxed likewise, but on a k-mesh and with its symmetry kept. That widened the gap by 0.01 eV.", "At each structure's end our DFT code searched for a lower electronic state, with the net spin free. The atoms were held in that search, so it can miss a state that is lower only once they have moved. For the states that count it found none more than 0.03 eV lower.", "With r²SCAN+rVV10, VASP also relaxed the states that are stable or nearly so in a larger supercell, of 108 atoms whose images lie 13.9 Å apart, and corrected them likewise. That changed their energies by 0.00 eV at −1. In that cell they and the perfect crystal were last relaxed with four k-points in place of one, which by itself changed their energies by up to 0.01 eV. HSE06 wasn't run in that cell, and its energies at those charges are given the same changes. Any other charge takes the change of the nearest one that was repeated.", "As the Fermi level rises through the gap, the defect's charge goes from 0 to −1. (0/−1) lies 0.36 eV above the valence-band top and 1.50 eV below the conduction-band bottom. No positive state was found to be stable in the gap.", "Counting from the valence-band top, the study from r²SCAN+rVV10's energies, in HSE06's gap of 1.85 eV on r²SCAN's structure, has (0/−1) not settled.", "At a charge of 0, with one unpaired electron and 62% of the atoms' spin on one As and six S, it has 6 S at 2.45 Å, where Hf had 6 S at 2.55 Å. At a charge of −1, it has 6 S at 2.50 to 2.53 Å, where Hf had 6 S at 2.55 Å.", "The defect's own relaxation in HSE06 gained 0.20 eV at 0 and 0.03 eV at −1. At a charge of 0 the hybrid started from a structure that may spread the hole too far in so polar a crystal, so its level may be deeper.", "At a charge of 0 the defect can capture an electron from the conduction-band bottom, which frees 1.50 eV. The atoms then move, by 1.4 amu^½ Å in mass-weighted distance, and give 0.36 eV to phonons, so the emission peaks at 1.14 eV. Of that relaxation, 0.19 eV is the correction for the cell's size, mostly for the ions' polarisation beyond it. The motion and its forces are only those within the cell. By the forces that set off that motion, the phonons' mean energy is 34 meV, and so the Huang–Rhys factor is 11. That makes the band 0.26 eV wide at half its height in the cold, and 0.34 eV at 300 K. The two states' parabolas cross 0.89 eV up, which is the classical barrier to capture without light. Any error in HSE06's gap passes into these energies. Stiff modes rule the phonons' mean energy, so the Huang–Rhys factor is a lower bound. This hybrid's light, as it's calculated here, wasn't checked against measurement. This capture's relaxation rests on one k-point in the first supercell, and has no usable check on more. ", "The study in r²SCAN has this doubt. By a count of its electrons it could be a donor, but no run at a positive charge gave a state that is counted. r²SCAN's valence band lies above HSE06's, and may cover a donor level. So any level near that band may be wrong, and a positive charge may be stable."], "on DD-RSH-CAM": ["Our DFT code then relaxed the perfect cell and two of the defect's structures in DD-RSH-CAM, on the same lattice but without dispersion forces. The perfect cell's atoms moved by up to 0.01 Å, which gained 0.02 eV, and the defect's structures were given the same moves beforehand. The valence-band top and the gap of 2.07 eV are DD-RSH-CAM's by our DFT code for the crystal's own cell, whose atoms were relaxed likewise, but on a k-mesh and with its symmetry kept. That hardly changed the gap. DD-RSH-CAM's share of exact exchange falls from 100% at short range to 13% at long range, which is the inverse of the crystal's electronic permittivity, and is half way between at 0.4 Å. Where a band edge is made of d levels whose shell isn't full, DD-RSH-CAM's gap can be far too wide: by 1 to 3 eV in the monoxides from MnO to NiO (Liu et al., 2020, J. Phys.: Condens. Matter 32, 015502). In our tests it is 0.7 eV too wide in TiO₂, whose shell is empty, and in LiCoO₂, whose cobalt has no moment, it is 6.5 eV where HSE06 gives 4.2.", "At each structure's end our DFT code searched for a lower electronic state, with the net spin free. The atoms were held in that search, so it can miss a state that is lower only once they have moved. For the states that count it found none more than 0.03 eV lower.", "With r²SCAN+rVV10, VASP also relaxed the states that are stable or nearly so in a larger supercell, of 108 atoms whose images lie 13.9 Å apart, and corrected them likewise. That changed their energies by 0.00 eV at −1. In that cell they and the perfect crystal were last relaxed with four k-points in place of one, which by itself changed their energies by up to 0.01 eV. DD-RSH-CAM wasn't run in that cell, and its energies at those charges are given the same changes. Any other charge takes the change of the nearest one that was repeated.", "As the Fermi level rises through the gap, the defect's charge goes from 0 to −1. (0/−1) lies 0.52 eV above the valence-band top and 1.54 eV below the conduction-band bottom. No positive state was found to be stable in the gap.", "Counting from the valence-band top, the study from r²SCAN+rVV10's energies, in HSE06's gap of 1.9 eV, has (0/−1) not settled.", "At a charge of 0, with one unpaired electron and 62% of the atoms' spin on one As and six S, it has 6 S at 2.45 Å, where Hf had 6 S at 2.55 Å. At a charge of −1, it has 6 S at 2.50 to 2.53 Å, where Hf had 6 S at 2.55 Å.", "The defect's own relaxation in DD-RSH-CAM gained 0.22 eV at 0 and 0.02 eV at −1. At a charge of 0 the hybrid started from a structure that may spread the hole too far in so polar a crystal, so its level may be deeper.", "At a charge of 0 the defect can capture an electron from the conduction-band bottom, which frees 1.54 eV. The atoms then move, by 1.6 amu^½ Å in mass-weighted distance, and give 0.38 eV to phonons, so the emission peaks at 1.16 eV. Of that relaxation, 0.19 eV is the correction for the cell's size, mostly for the ions' polarisation beyond it. The motion and its forces are only those within the cell. By the forces that set off that motion, the phonons' mean energy is 33 meV, and so the Huang–Rhys factor is 12. That makes the band 0.26 eV wide at half its height in the cold, and 0.35 eV at 300 K. The two states' parabolas cross 0.90 eV up, which is the classical barrier to capture without light. Any error in DD-RSH-CAM's gap passes into these energies. Stiff modes rule the phonons' mean energy, so the Huang–Rhys factor is a lower bound. This hybrid's light, as it's calculated here, wasn't checked against measurement. This capture's relaxation rests on one k-point in the first supercell, and has no usable check on more. ", "The study in r²SCAN has this doubt. By a count of its electrons it could be a donor, but no run at a positive charge gave a state that is counted. r²SCAN's valence band lies above HSE06's, and may cover a donor level. So any level near that band may be wrong, and a positive charge may be stable."]}, "run_times": ["HSE06 single point, with a search for lower states, in our DFT code, 2 runs (54 atoms): 207 to 333 s each on 8 vCPUs (AMD EPYC, Intel Xeon).", "HSE06 relaxation, with a search for lower states, in our DFT code, 3 runs (54 atoms): 173 to 2,471 s each on 8 vCPUs (AMD EPYC, Intel Xeon).", "HSE06 band edges of the host in our DFT code (3 atoms): 7 s on 16 vCPUs (AMD EPYC).", "HSE06 relaxation of the host's own cell in our DFT code (3 atoms): 13 s on 8 vCPUs (Intel Xeon).", "HSE06 band edges of the host in our DFT code (3 atoms): 11 s on 8 vCPUs (AMD EPYC).", "DD-RSH-CAM single point, with a search for lower states, in our DFT code, 2 runs (54 atoms): 289 to 410 s each on 8 vCPUs (AMD EPYC, Intel Xeon).", "DD-RSH-CAM relaxation, with a search for lower states, in our DFT code, 3 runs (54 atoms): 166 to 1,472 s each on 8 vCPUs (AMD EPYC).", "DD-RSH-CAM band edges of the host in our DFT code (3 atoms): 7 s on 16 vCPUs (AMD EPYC).", "DD-RSH-CAM relaxation of the host's own cell in our DFT code (3 atoms): 11 s on 8 vCPUs (AMD EPYC).", "DD-RSH-CAM band edges of the host in our DFT code (3 atoms): 16 s on 8 vCPUs (Intel Xeon).", "HSE06 single point of a reference in our DFT code, 2 runs (2 atoms): 21 to 28 s each on 8 vCPUs (AMD EPYC).", "r²SCAN+rVV10 single point, with a search for lower states, in our DFT code, 2 runs (54 atoms): 123 to 145 s each on 8 vCPUs (Intel Xeon).", "r²SCAN+rVV10 single point of a reference in our DFT code, 2 runs (2 atoms): 6 to 8 s each on 8 vCPUs (AMD EPYC, Intel Xeon)."]}